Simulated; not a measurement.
{"formula": "GaAlP2", "space_group": "P-4m2", "property": "barrier to an ion's migration", "of": {"ion": "Al", "charge": 3, "mechanism": "interstitial", "path": "the easiest"}, "method": {"name": "r²SCAN in a supercell, on paths from nudged elastic bands in the learned potential PET-MAD", "program": "The DFT code, with UPET 0.3.1 and ASE 3.30 for the paths", "known_error": "For insulators' own interstitials we have compared only four barriers with measurements, and plain r²SCAN was 0.2 to 0.4 eV too low for F in three fluorites, and 0.06 for Ag in AgBr; the highest of those barriers is about 1.0 eV."}, "notes": ["The barrier is the least energy, above the lowest form of one isolated interstitial, at which the hops that were found join into an endless path. The energy to make the interstitial, its binding to other defects, and zero-point motion are left out.", "The supercell has 64 atoms and repeats every 10.9 Å, with the crystal's lattice held. The interstitial is made by adding Al³⁺, against a uniform background charge, so no polaron goes with it. A real interstitial may take a lower charge than that.", "The potential's own figures, the hops' lengths and the size corrections come from structures that the learned potential PET-MAD relaxed and DFT didn't. The potential was trained on r²SCAN, and has no notion of charge.", "Each energy has its own size correction, for the strain between the defect and its periodic copies, which the potential finds in a cell of 320 atoms.", "The search follows a limited number of forms and hops, and can miss a lower path.", "Fixed settings of the search for hops, unless a run says otherwise: BFGS relaxes the defect's forms to 0.015 eV/Å or for 150 steps, whichever comes first. Each hop is first relaxed halfway along, in up to 5 of the roomiest ways past the atoms in between. Only hops that may bear on a barrier, and a few more, get a band, by one of those ways. Another way gets one only if its middle lies below that band's top, so a lower way can be missed. A band starts with 5 to 9 images between its ends, and has springs of 1 eV/Å² and the improved tangent. FIRE moves it to 0.3 eV/Å or for 25 steps, and then, with its top image climbing and looser limits for the others, to 0.04 eV/Å or for 80 steps. A band that passes a resting place is split there. A top image that hasn't settled is then moved on its own, by BFGS. A hop is given up if its ends relax to other places, if over 0.12 eV/Å is left on its top image, or if an atom jumps over 2.2 Å between images. In a larger cell BFGS relaxes each form and saddle to 0.01 eV/Å or for 110 steps, with a saddle kept from moving along its band. Any band still running 120 minutes into the search is stopped, and so is any relaxation at 180 minutes.", "Fixed settings of DFT's correction of a hop: it takes up to 10 quasi-Newton steps, which start from the potential's force constants and move no atom over 0.2 Å. They end once the next is predicted to change the energy by under 0.02 eV, or 0.06 after the last that is allowed, and that change is added. A saddle whose first forces reach 0.15 eV/Å (rms) is also tested by a step off it, if any step is left.", "The remaining notes are on the crystal's structure and ground state.", "The gap in r²SCAN is typically 20 to 30% too narrow, by our tests."], "structure": {"cell": {"a": 3.867, "c": 5.464}, "sites": [["Ga", "1a", 0, 0, 0], ["Al", "1c", 0.5, 0.5, 0.5], ["P", "2g", 0, 0.5, 0.2501]], "relaxed_in": "r²SCAN", "starting_structure": "a calculated one from the Materials Project"}, "values": {"barrier_eV": 1.26, "path_crosses_the_crystal": "in the ab plane", "hops_calculated_in_DFT": [{"between": "form B and form C", "length_Å": 2.3, "direction": "along ⟨201⟩", "saddle_above_the_lowest_form_eV": 1.26}, {"between": "form A and form C", "length_Å": 2.42, "direction": "along ⟨201⟩", "saddle_above_the_lowest_form_eV": 1.37}], "energy_above_the_lowest_form_eV": {"form A": 0.0, "form B": 0.03}, "neighbours_of_the_moving_ion": {"at_the_limiting_saddle": "3 P at 2.32 Å and 2 Ga at 2.58 Å", "nearest_other_atom_there": "Al at 2.60 Å", "nearest_P_there_had_they_not_moved": "2.27 to 2.32 Å"}, "size_correction_in_the_barrier_eV": 0.01, "by_the_learned_potential_alone": {"barrier_eV": 1.22, "energies_along_the_limiting_hop_without_size_correction_eV": [0.15, 0.4, 0.97, 1.21, 1.05, 0.73, 0.64], "limiting_hop_bows_by_Å": 0.0}}, "ground_state": {"method": "r²SCAN", "program": "dft", "energy_above_hull_meV_per_atom": 4, "magnetic_order": "none"}, "notes_on_the_results": {"notes": ["As the potential relaxes it, without DFT, the interstitial can rest in several forms. Form A is at (0.00, 0.00, 0.50), with 4 P at 2.37 Å and 2 Ga at 2.89 Å. Form B, which is 0.12 eV higher, is at (0.50, 0.50, 0.00), with 4 P at 2.36 Å and 4 Ga at 2.90 Å. Form C, which is 0.74 eV higher, is at (0.50, 0.00, 0.23), with 2 Ga at 2.57 Å and 6 P at 2.62 to 2.81 Å.", "On the potential's interstitial and saddle, r²SCAN found forces of 0.16 eV/Å (rms). Relaxing them in r²SCAN moved atoms by up to 0.20 Å. That took 1 step for the interstitial and 1 step for the saddle.", "Of 4 candidate hops, the potential has a finished band for each. With no correction for the cell's size, it has the limiting hop's top at 1.21 eV. The lowest hops that this calculation left to the potential are one from form C to form C, in which 2 atoms move together, by 2.42 and 2.42 Å, with its top at 1.56 eV; one from form C to form C, in which 2 atoms move together, by 2.43 and 2.42 Å, at 1.66 eV.", "Joining hops into one network in all three directions takes 1.37 eV, by a calculation that rests partly on structures which only the potential relaxed.", "In the supercell the potential has 1.21 eV for the saddle that limits its own easiest path, and on the same structures, with no atom moved, a second potential, PET-OMat, has 1.24 eV."]}, "run_times": {"this_property": ["The learned potential PET-MAD, relaxations and nudged elastic bands for an interstitial's hops, then single points of the smaller cell in PET-OMat (65 atoms, at least 4 paths, minima and saddles relaxed again with 321 atoms): 71 s on 16 vCPUs (Intel Xeon).", "The learned potential PET-MAD, finite-difference Hessian to precondition DFT's steps, 4 runs (65 atoms): 39 to 49 s each on 4 vCPUs, summing to 2.9 min.", "r²SCAN single point, 10 runs (65 atoms, 1 k-point, charged cell): 14 to 24 s each on 4 vCPUs (AMD EPYC), summing to 3.2 min.", "Together these used 44 vCPU-minutes."]}}